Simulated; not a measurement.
{"material": "amorphous Si₅₁H₄₉ at 1.760 g/cm³", "nominal_atomic_percent": {"H": 49.0, "Si": 51.0}, "how_its_cells_were_made": "Learned potentials (NEPs) cooled 6 melts of about 151 atoms (starting temperature 2200 to 2300 K) at 4.8 to 330 K/ps, at the stated density. Of several coolings of each, the amorphous one of lowest energy was annealed by the learned potential PET-MAD. The amorphous ones were 6 from NEP89. VASP, in r²SCAN+rVV10 without spin, then relaxed each glass's atoms at 0 K. Springs hindered gas molecules from forming while it was hot. The density is an input. So fast a quench leaves far more dangling bonds than a real film has, and the composition may really crystallise or unmix.", "cell": "Number 1 of 6. One cell's values scatter about the glass's.", "atoms_in_the_cell": {"H": 74, "Si": 77}, "structure": {"method": "A learned potential's quench, last relaxed in r²SCAN+rVV10 by our DFT code.", "cubic_cell_side_angstrom": 12.828, "positions_angstrom": {"H": [[1.48, 3.43, 9.73], [1.87, 12.26, 5.95], [8.5, 9.14, 2.69], [10.12, 0.29, 10.85], [10.89, 7.05, 11.92], [7.66, 1.3, 9.96], [7.96, 9.6, 12.21], [0.18, 6.08, 11.23], [8.38, 7.24, 12.8], [10.15, 9.04, 1.23], [1.84, 8.22, 11.08], [10.48, 4.49, 10.56], [9.7, 6.76, 1.63], [9.14, 4.93, 0.43], [11.64, 6.5, 8.63], [8.87, 9.73, 5.46], [6.55, 11.41, 12.63], [9.27, 8.13, 4.28], [0.37, 8.23, 9.13], [0.1, 12.55, 8.22], [5.81, 5.87, 7.37], [10.15, 9.26, 11.37], [1.88, 6.51, 5.24], [3.46, 9.13, 0.53], [11.68, 11.52, 11.2], [1.24, 4.46, 4.52], [0.95, 12.47, 11.91], [9.07, 8.08, 6.86], [4.27, 11.28, 0.48], [4.26, 12.53, 2.48], [1.58, 1.56, 7.14], [11.7, 12.82, 5.06], [8.02, 1.45, 0.99], [3.64, 9.82, 7.0], [2.04, 6.66, 9.4], [6.84, 6.8, 9.94], [4.42, 5.93, 10.17], [3.44, 6.75, 12.57], [6.35, 0.3, 2.29], [8.85, 3.38, 2.56], [7.02, 11.52, 10.12], [4.02, 5.74, 5.88], [8.08, 0.16, 12.07], [3.26, 1.69, 2.08], [6.98, 10.62, 1.61], [5.71, 0.11, 9.58], [3.33, 5.15, 3.67], [9.23, 6.98, 9.69], [12.45, 2.74, 7.13], [5.55, 8.12, 8.33], [2.69, 10.42, 10.63], [2.96, 3.28, 3.3], [1.54, 9.24, 5.38], [11.87, 4.02, 5.17], [1.97, 1.43, 10.67], [8.85, 2.77, 11.45], [4.86, 10.36, 8.79], [8.81, 0.26, 8.13], [1.78, 10.82, 8.1], [10.93, 2.13, 10.19], [11.03, 2.88, 12.38], [10.5, 0.92, 6.79], [12.7, 3.64, 10.78], [4.65, 3.47, 2.5], [5.64, 7.71, 12.08], [4.39, 9.09, 2.78], [6.67, 7.27, 2.63], [7.39, 2.02, 4.0], [2.88, 8.68, 8.99], [12.11, 9.8, 0.26], [10.92, 8.02, 9.87], [12.68, 10.32, 6.76], [8.33, 5.47, 11.16], [2.17, 4.05, 11.46]], "Si": [[9.42, 12.38, 11.93], [12.38, 0.9, 1.66], [1.87, 5.92, 8.13], [2.39, 0.41, 4.95], [0.46, 1.53, 3.83], [7.75, 2.7, 10.46], [1.69, 7.56, 2.64], [10.52, 12.35, 1.18], [0.58, 9.07, 12.11], [1.49, 11.21, 2.0], [4.55, 4.5, 9.74], [4.86, 3.6, 5.74], [11.88, 8.93, 9.23], [12.76, 6.41, 1.59], [7.99, 6.4, 9.09], [9.75, 10.67, 6.2], [11.5, 9.45, 7.04], [8.14, 5.79, 12.59], [10.29, 3.75, 2.6], [9.19, 12.27, 3.09], [4.45, 1.33, 5.98], [8.21, 11.88, 7.5], [6.53, 4.63, 4.37], [4.27, 9.95, 4.0], [3.68, 6.34, 2.87], [3.97, 8.77, 6.0], [6.22, 8.27, 5.65], [6.59, 1.46, 1.38], [2.47, 3.9, 0.08], [5.08, 1.45, 12.4], [2.07, 9.21, 1.06], [12.67, 10.64, 10.54], [2.96, 6.72, 6.26], [2.94, 1.8, 7.74], [4.73, 12.76, 10.68], [5.78, 4.4, 7.74], [3.03, 1.7, 0.61], [10.95, 11.67, 4.5], [11.37, 2.79, 4.48], [1.32, 0.11, 0.44], [12.46, 5.97, 7.5], [11.6, 2.92, 0.92], [5.75, 3.41, 11.41], [11.87, 7.49, 5.81], [6.43, 10.4, 4.71], [1.51, 3.53, 3.39], [6.13, 3.58, 2.28], [9.77, 1.81, 5.86], [5.81, 6.83, 3.78], [7.92, 4.11, 8.64], [5.83, 9.28, 9.19], [8.99, 10.17, 11.29], [3.23, 11.87, 3.32], [6.09, 4.89, 0.34], [10.66, 6.07, 2.52], [8.53, 5.37, 5.5], [1.14, 11.8, 9.0], [12.48, 10.36, 3.31], [0.61, 8.55, 4.43], [2.69, 0.54, 9.72], [0.62, 4.25, 1.36], [11.45, 3.52, 10.0], [2.57, 3.82, 8.8], [11.16, 10.1, 1.44], [12.35, 6.99, 12.2], [10.03, 6.87, 4.55], [5.12, 8.88, 11.34], [7.78, 10.5, 9.32], [7.79, 10.43, 2.84], [11.64, 3.85, 7.71], [8.04, 0.84, 4.62], [9.43, 3.79, 6.96], [7.88, 7.16, 6.9], [3.01, 8.98, 10.43], [3.93, 5.66, 0.65], [6.46, 12.44, 5.94], [5.2, 11.05, 12.17]]}}, "density": {"method": "It's an input.", "g_per_cm3": 1.76}, "pressure": {"method": "The static pressure at that density, in r²SCAN+rVV10 by our DFT code.", "known_error": "It was within 1.5 GPa of VASP's in 19 films. It depends on the quench, and isn't a prediction of a deposited film's stress.", "gpa": 3.0}, "thermal_conductivity": {"method": "Calculated by the harmonic theory of Allen and Feldman, in r²SCAN+rVV10 without spin, by our plane-wave PAW DFT code. That relaxed the cell's atoms again at its volume, to 0.003 eV/Å, and found its force constants by perturbation theory, at 500 eV and the k-point (¼, ¼, ¼). They were interpolated to 4×4×4 wavevectors, with the long-ranged forces of the Born charges. A mode's diffusivity sums its couplings to the others by the heat flux, and we gave that sum's delta function a Gaussian's standard deviation of 1.1 meV, which is four spacings of the lower half of the modes. The modes have Bose–Einstein statistics, and the structure is frozen at every temperature. Anharmonicity, the long free paths of sound waves, any electrons' heat and a film's interfaces are left out.", "known_error": "It failed its check, and can read far too low. For 17 films of silicon nitride, silicon and carbon at room temperature, it gave a median 0.7 of the measured value, and 0.4 to 1.0 for eight in ten. It told them apart no better than one constant does. Hydrogenated silicon came out at a third of the measured value, and a bulk diamond-like carbon at under a tenth. Three carbon films read 0.8 to 1.5 at room temperature, and 0.4 to 0.9 at 100 K.", "at_300_k_w_per_m_k": 0.473, "along_x_y_and_z_at_300_k_w_per_m_k": [0.484, 0.455, 0.479], "by_temperature_w_per_m_k": {"100 K": 0.292, "150 K": 0.362, "200 K": 0.412, "250 K": 0.447, "300 K": 0.473, "400 K": 0.505, "500 K": 0.524, "600 K": 0.535}}, "dielectric_response": {"method": "Perturbation theory in r²SCAN+rVV10 by our DFT code, on a shifted 2×2×2 mesh, with the ions' part from the harmonic modes at Γ. One soft mode can dominate that part in a cell.", "known_error": "These weren't checked against measurements, and defect levels in a quenched cell's gap can inflate them. In 16 cells the electronic constant was a median 7% above that of a method in VASP, and the static one 11%.", "electronic_dielectric_constant": 7.4, "static_dielectric_constant": 9.12, "mean_born_charges_e": {"H": -0.51, "Si": 0.49}}, "run_times": ["r²SCAN+rVV10 relaxation, perturbation theory with a field and Allen–Feldman sums in our DFT code (151 atoms): 2,363 s on 16 vCPUs (AMD EPYC)."]}